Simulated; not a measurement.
{"formula": "Dy3S4", "space_group": "I-43d", "property": "band gap", "method": {"name": "HSE06, without phonons or spin–orbit coupling", "program": "our DFT code", "known_error": "In our tests HSE06 closed several narrow gaps, of up to 0.3 eV, and an optical one of 0.75 eV. A zero can also be false where the real crystal has a lower symmetry."}, "notes": ["The calculation keeps the crystal's symmetry, so it could miss a gap that needs orbitals or charges to order, or atoms to pair.", "The remaining notes are on the crystal's structure and ground state.", "A real form can lie above another if it is made at high pressure or temperature. DFT can also misrank two forms, as r²SCAN puts rutile above anatase, and hcp Co above bcc.", "Dy is calculated as trivalent, with its 4f electrons held in the core, so their moment and levels are left out. Its PAW file is pslibrary's, regenerated with an added f projector that was set by agreement with VASP."], "caution": "The crystal's structure or ground state is in some doubt; see the notes after the results.", "values": {"band_gap_eV": 0.0}, "structure": {"cell": {"a": 8.284}, "sites": [["Dy", "12a", 0.375, 0, 0.25], ["S", "16c", 0.0708, 0.0708, 0.0708]], "relaxed_in": "r²SCAN", "starting_structure": "a calculated one from the Materials Project"}, "ground_state": {"method": "r²SCAN", "program": "our DFT code", "energy_above_hull_meV_per_atom": 98, "band_gap_eV": 0.0, "magnetic_order_without_4f_moments": "none"}, "notes_on_the_results": {"notes": ["The remaining notes are on the crystal's structure and ground state.", "Another structure of this formula, one from Alexandria in space group Cmmm, lies 88 meV per atom below the crystal."]}, "run_times": {"this_property": ["Our DFT code, HSE06 single point (14 atoms, 4×4×4 k-mesh): 29 s on 16 vCPUs (AMD EPYC)."]}}